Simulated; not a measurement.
{"step": "HI* + Cl* → HCl* + I*", "face": "Cu(111)", "about": "Part of a network of reactions for the thermal atomic layer deposition of Cu on itself. The slab was cut from the crystal at rev-vdW-DF2's lattice (a = 3.608 Å), and is 6.2 Å thick, with its lowest 50% of atoms held. In rev-vdW-DF2's tests of this slab with Cl, CO and an adatom, a finer k-mesh than the energies' moved an energy of adsorption by up to 0.02 eV (1.4%), a wider cell (where the site was the same) by 0.03 eV (2.2%), and more held layers by 0.04 eV (3.0%), where the percentages are of those energies' mean size.", "method": "Plane-wave PAW DFT in our DFT code. rev-vdW-DF2 made the structures and vibrations, from starts that learned potentials proposed, and r²SCAN+rVV10, optB88-vdW and RPBE are single points on those structures. optB88-vdW is close kin to rev-vdW-DF2, so their agreement shows little, and RPBE has no dispersion, so it binds large fragments too weakly. A star marks what is adsorbed. Each fragment is alone in its cell on a clean face, where a film that grows is crowded and rough. Energies are electronic, with no zero-point energy unless they say so. The slab is Cu64, with its lowest 32 atoms held, in a cell of 0.90 nm² by 22.5 Å, with a dipole correction. Its k-mesh is 2×2 shifted for structures and 4×4 shifted for energies, which are extrapolated from a Gaussian smearing of 0.2 eV. Each energy had a search for lower electronic states. rev-vdW-DF2's also tested for a magnet, and the other methods have spin only where it found one. Wavenumbers are with the slab held still, so by the reduced mass the stretch of a bond to one of its atoms is too low, by up to about half where that atom is much the lighter. Reactants and products are each at their lowest found, and apart, from runs that aren't among those timed here. Atoms count as bonded within 1.22 times the sum of their covalent radii plus 0.1 Å, and hollows of different stacking aren't told apart.", "search": "The learned potential PET-MAD began 18 scans and 40 guesses with the bonds half made, and refined the lowest, which it also tried at 24 other places. Another learned potential climbed from 32 copies of the lowest tops. DFT tried 4 of the lowest paths, and a lower one may exist. Moves between sites and conformers are taken to be faster than the step. One calculator jumped between all these structures, which is the likely cause of any warning on its trajectory's energy.", "known_errors": ["Against 15 barriers of small molecules on Ru, Rh, Ir and NiAl, derived from measurements (three are those of functionals that match molecular beams, one of them RPBE), the mean absolute error was 0.41 eV (46% of the mean size) in rev-vdW-DF2, 0.50 (55%) in r²SCAN+rVV10, 0.35 (39%) in optB88-vdW and 0.16 (18%) in RPBE. On average rev-vdW-DF2 put the 7 from the gas 0.56 eV (77%) too low, the 5 splittings on the surface 0.29 eV (31%) too low and the 3 recombinations 0.28 eV (22%) too high. In rev-vdW-DF2, 29 differences between them of over 0.2 eV (0.87 on average) were 58% off, and 86% had the right sign. So rev-vdW-DF2 missed our pass mark (0.2 eV and 25%, with differences under 50% off and 85% right in sign). RPBE met it. Trends between faces are barely tested. No measured case had a halogen, a precursor or a large ligand, or was on Mo or a silicide.", "A random 162 steps were searched again on PET-MAD alone, about three times as hard and from another seed. In rev-vdW-DF2 its top was over 0.1 eV lower (about 14% of a typical barrier) in 24, and that much higher in 11. Only 10 of the lower ones were converged saddles that lead to the products, and those were at most 0.5 eV lower.", "As a test of the program alone, VASP made r²SCAN+rVV10 single points on the same structures for 1099 steps of smaller fragments without spin. Its barriers differed from our DFT code's by a mean 0.004 eV (0.6% of their mean size), and by at most 0.03."], "outcome": "On the lowest proposed path DFT found no saddle, and its start relaxed straight to the products. The top is no stationary point: DFT relaxed it with its reacting coordinates held where PET-MAD's path was highest, and with springs on any other bond within the adsorbate that was about to part.", "top_above_the_reactants_eV": {"rev-vdW-DF2": -0.11, "r²SCAN+rVV10": -0.1, "optB88-vdW": -0.1, "RPBE": -0.04, "range": "0.07 eV, of values near zero (0.01 eV without RPBE)"}, "reaction_energy_eV": {"rev-vdW-DF2": -0.47, "r²SCAN+rVV10": -0.43, "optB88-vdW": -0.46, "RPBE": -0.68, "range": "0.25 eV, 49% of their mean size (0.04 eV without RPBE)", "signs": "agree"}, "rates": {"about": "By transition-state theory, at kT/h over the highest in free energy of the top and the two sides, with no tunnelling, diffusion or count of equivalent paths. Where two fragments meet, a constant is per site, and is to be multiplied by both coverages. The adsorbate's atoms vibrate harmonically on a rigid slab, with imaginary modes and those under 50 cm⁻¹ raised to that, which understates the entropy of what is loosely bound.", "°C": [200, 300, 400], "forward": {"rev-vdW-DF2_zero_point_change_to_the_top_eV": -0.02, "rev-vdW-DF2_prefactor_over_the_top_at_300_°C_per_s": "3.8e+11", "log10_rate_constant_per_s": {"rev-vdW-DF2": [13.0, 12.7, 12.5], "r²SCAN+rVV10": [12.8, 12.6, 12.4], "optB88-vdW": [12.8, 12.6, 12.4], "RPBE": [12.3, 12.1, 12.0], "range": [0.7, 0.6, 0.5], "range_without_RPBE": [0.2, 0.1, 0.1]}}, "backward": {"rev-vdW-DF2_zero_point_change_to_the_top_eV": -0.03, "rev-vdW-DF2_prefactor_over_the_top_at_300_°C_per_s": "9.4e+10", "log10_rate_constant_per_s": {"rev-vdW-DF2": [7.5, 8.0, 8.4], "r²SCAN+rVV10": [7.8, 8.3, 8.7], "optB88-vdW": [7.5, 8.0, 8.4], "RPBE": [4.5, 5.6, 6.4], "range": [3.3, 2.7, 2.3], "range_without_RPBE": [0.3, 0.3, 0.3]}}}, "in_rev-vdW-DF2": {"apart": {"HI*": "I to 1 Cu", "Cl*": "Cl to 3 Cu", "HCl*": "no bond to the slab", "I*": "I to 3 Cu"}, "along_the_path": {"top": {"eV_against_the_top_on_the_structures_mesh": 0.0, "parting_I1–H2_Å": 1.74, "forming_H2–Cl3_Å": 1.86, "bonded": "I to 1 Cu; Cl to 2 Cu"}, "after": {"eV_against_the_top_on_the_structures_mesh": -0.4, "parting_I1–H2_Å": 2.55, "forming_H2–Cl3_Å": 1.32, "bonded": "I to 3 Cu"}}, "at_the_top": {"bonds_to_the_slab_Å": {"I1–Cu(s)": [2.76], "Cl3–Cu(s)": [2.44, 2.47]}, "own_bonds_Å": {"I1–H2": 1.74}, "bader_charge_e": -0.42, "bader_charges_e": {"I1": -0.04, "H2": 0.13, "Cl3": -0.51}, "work_function_eV": {"clean": 5.02, "with_it": 4.76}, "d_band_centre_of_the_bonded_atoms_when_clean_eV": -2.44, "largest_move_of_a_slab_atom_Å": 0.07, "wavenumbers_cm-1": "46i 17 29 64 87 166 487 544 1232", "structure_Å": "I1 0.00 0.00 2.62; H2 -1.74 -0.03 2.58; Cl3 -3.53 0.06 2.09; Cu(s) -0.02 0.98 0.04; Cu(s) -3.86 -1.27 0.06; Cu(s) -2.60 1.00 0.01"}}, "notes": ["In rev-vdW-DF2, r²SCAN+rVV10, optB88-vdW, RPBE the top lies below the reactants or the products, so the barrier is only the rise to the higher of those."], "run_times": ["a search for a fragment's poses with the learned potential PET-MAD (66 atoms): 184 s on 16 vCPUs (AMD EPYC).", "a search for a step's saddles with the learned potential PET-MAD (67 atoms): 506 s on 16 vCPUs (AMD EPYC).", "rev-vdW-DF2 search for a saddle and its ends in our DFT code, with the learned potential PET-MAD choosing the steps, 2 runs (67 atoms): 328 to 1,352 s each on 16 vCPUs (AMD EPYC, Intel Xeon).", "rev-vdW-DF2 relaxation of a slab in our DFT code (64 atoms): 33 s on 16 vCPUs (AMD EPYC).", "rev-vdW-DF2 single point on a slab in our DFT code, with a search for lower electronic states, 3 runs (64 to 67 atoms): 61 to 524 s each on 16 vCPUs (AMD EPYC, Intel Xeon).", "r²SCAN+rVV10 single point on a slab in our DFT code, with a search for lower electronic states, 2 runs (64 to 67 atoms): 156 to 170 s each on 16 vCPUs (AMD EPYC).", "optB88-vdW single point on a slab in our DFT code, with a search for lower electronic states, 2 runs (64 to 67 atoms): 51 to 114 s each on 16 vCPUs (AMD EPYC, Intel Xeon).", "RPBE single point on a slab in our DFT code, with a search for lower electronic states, 2 runs (64 to 67 atoms): 42 to 47 s each on 16 vCPUs (AMD EPYC).", "searches for saddles and their ends with a learned potential, and not DFT (67 atoms): 18 s on one shared H100.", "rev-vdW-DF2 force constants of an adsorbate by finite differences in our DFT code (67 atoms): 193 s on 16 vCPUs (AMD EPYC)."]}